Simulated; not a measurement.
{"formula": "Y3Ru2Ge3", "space_group": "Cmcm", "property": "electron–phonon coupling and superconductivity", "method": {"name": "Harmonic phonons and their coupling to the electrons by linear response in r²SCAN, without spin–orbit coupling, and then the isotropic Eliashberg equations, with an assumed μ* of 0.13, the conventional value (arXiv:cond-mat/9604124), which we take at the phonons' root mean square energy", "program": "dft", "known_error": "In our tests on 39 superconductors it gave 0.3 to 5.5 times the measured transition temperature, and typically 1.3 times, on 20 its λ was typically 1.5 times the value inferred from experiment, and a few metals that hardly superconduct, or don't, got transitions of up to 12 K."}, "notes": ["The mesh of phonons stands for a supercell 13 Å wide. The electrons' smearing of 0.4 eV, with which the phonons were calculated, can hide a weak charge-density wave. For the sums over the Fermi surface, the phonons and their coupling were interpolated onto a much denser mesh.", "A transition temperature of zero means that none was found down to 0.1 K.", "Our own script gets the gap at 0 K, which is Δ and not 2Δ, from the isotropic transition by Mitrović's fit, the coherence length from that gap, and the penetration depth from λ and the plasma energy, as means over directions for a crystal without defects."], "caution": "Some of these results are doubtful; see the notes after them.", "values": {"electron_phonon_coupling_lambda": 0.37, "lambda_by_the_element_that_moves": {"Y": 0.16, "Ru": 0.09, "Ge": 0.12}, "three_lowest_branches_share_of_lambda_percent": 12, "most_strongly_coupled_share_of_the_zone_that_gives_half_of_lambda_percent": 29, "superconducting_temperature_K": 0.13, "superconducting_temperature_at_other_mu_star_K": {"0.10": 0.38, "0.16": 0}, "superconducting_temperature_anisotropic_K": 0.28, "superconducting_temperature_by_mcmillans_formula_K": 0.15, "superconducting_temperature_by_allen_and_dynes_formula_K": 0.15, "superconducting_gap_meV": 0.02, "london_penetration_depth_nm": 110, "coherence_length_nm": 2300, "sommerfeld_coefficient_with_phonon_enhancement_mJ_per_K2_per_mol_of_formula_units": 11, "states_of_both_spins_at_fermi_level_per_eV_per_atom": 0.41, "plasma_energy_eV": 2.2, "root_mean_square_fermi_speed_1e6_m_per_s": 0.3, "coupling_weighted_logarithmic_mean_phonon_energy_meV": 15, "coupling_weighted_root_mean_square_phonon_energy_meV": 18, "lambda_times_mean_square_phonon_energy_meV2": 110, "phonon_energy_below_which_half_of_lambda_lies_meV": 16, "highest_phonon_energy_meV": 34}, "structure": {"cell": {"a": 4.248, "b": 10.845, "c": 13.95}, "sites": [["Y", "4c", 0, 0.1457, 0.25], ["Y", "8f", 0, 0.4208, 0.1125], ["Ru", "8f", 0, 0.2863, 0.5819], ["Ge", "4c", 0, 0.8345, 0.25], ["Ge", "8f", 0, 0.1181, 0.0406]], "relaxed_in": "r²SCAN", "starting_structure": "a calculated one from the Open Quantum Materials Database"}, "ground_state": {"method": "r²SCAN", "program": "dft", "energy_above_hull_meV_per_atom": 5, "magnetic_order": "none"}, "notes_on_the_results": {"notes": ["The anisotropic transition temperature is from equations that let the gap vary over the Fermi surface, and follow the density of states away from the Fermi level. At a quarter of that temperature, the middle 90% of the states at the Fermi level have gaps of 0.017 to 0.052 meV, a spread of 102% of their mean. With a transition under 1 K, that spread is unsure, and isn't among the values.", "With an eighth of the points on the mesh for the Fermi surface, λ comes out within 1%, and the transition within 0.1 K. The full mesh's density of states is within 3% of the converged one. The phonons' own mesh wasn't refined. The phonons were calculated directly at none of the wavevectors that would double the primitive cell, so an instability there could be missed."]}, "run_times": {"this_property": ["r²SCAN single point (16 atoms, 40 k-points): 11 s on 4 vCPUs (Intel Xeon).", "r²SCAN single point (16 atoms, 288 k-points): 13 s on 16 vCPUs (Intel Xeon).", "r²SCAN relaxation (16 atoms, 180 k-points, 2 steps): 10 s on 16 vCPUs (AMD EPYC).", "r²SCAN DFPT electron–phonon coupling with its ground state, Boltzmann resistivity and Eliashberg equations (16 atoms, 243 k-points, 9-point q-mesh, 4,608-point fine k- and q-mesh): 43 min on 60 vCPUs (Intel Xeon).", "Together these used 43 vCPU-hours."]}}